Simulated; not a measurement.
{"formula": "KZnScS3", "space_group": "Cmcm", "property": "relaxed structure and formation energy", "method": {"name": "r²SCAN", "program": "dft", "known_error": "On compounds other than oxides and halides in our tests, it missed measured formation enthalpies by 0.06 eV per atom and volumes by 1.6% on average. Its competing phases and elements may have used any of our builds. Put on one zero, their energies agreed within 0.13 meV per atom in nine of ten, but about one magnetic run in fifty ended in another state."}, "notes": ["A learned potential took the relaxation's first steps, and DFT finished it. No distortion of lower symmetry was looked for, except any that an order of spins or orbitals brings, so the crystal may be unstable against one.", "The hull is built from a list of measured and predicted phases of these elements, in the same method. Most of those were relaxed by a learned potential and then loosely by DFT, which in a few left the potential's cell as it was.", "In our tests the cohesive energies of 22 transition metals missed by 0.4 eV per atom on average, and a compound carries its elements' errors in proportion.", "A label such as S1 counts that element's sites, in the structure's order.", "Our list of phases has no other structure of this formula, so none was compared.", "The gap in r²SCAN is typically 20 to 30% too narrow, by our tests."], "values": {"formation_energy_eV_per_atom": -1.662, "energy_above_hull_meV_per_atom": 20, "cohesive_energy_eV_per_atom": 4.2, "band_gap_eV": 2.43, "gap_is_direct": false, "least_direct_gap_eV": 2.51, "density_g_per_cm3": 3.0, "volume_Å3_per_atom": 22.64, "magnetic_order": "none", "dimensions_of_bonding": 3, "is_polar": false, "nearest_neighbours_Å": {"Zn–S": 2.28, "Sc–S": 2.61, "K–S": 3.21}, "neighbours": {"K": "8 S (2 at 3.21, 4 at 3.35 and 2 at 3.55 Å)", "Zn": "4 S (2 at 2.28 and 2 at 2.36 Å) and 4 Sc at 3.20 Å [ZnS₄ tetrahedron, angles 108 to 118°]", "Sc": "6 S (4 at 2.61 and 2 at 2.66 Å) and 4 Zn at 3.20 Å [ScS₆ octahedron, angles 86 to 94°]", "S1": "2 Zn at 2.36 Å (108° apart), 2 Sc at 2.66 Å and 2 K at 3.21 Å", "S2": "1 Zn at 2.28 Å, 2 Sc at 2.61 Å and 3 K (2 at 3.35 and 1 at 3.55 Å)"}, "shortest_distances_of_other_pairs_Å": {"K–Zn": 3.64, "K–K": 3.81, "Zn–Zn": 3.81, "Sc–Sc": 3.81}, "lowest_mixture_of_other_formulas": [{"formula": "KScS2", "space_group": "R-3m", "share_of_atoms": 0.667, "formation_energy_eV_per_atom": -2.033}, {"formula": "ZnS", "space_group": "F-43m", "share_of_atoms": 0.333, "formation_energy_eV_per_atom": -0.982, "structure_is_from": "the Materials Project"}], "energy_above_that_mixture_meV_per_atom": 20}, "structure": {"cell": {"a": 3.814, "b": 14.147, "c": 10.071}, "sites": [["K", "4c", 0, 0.2557, 0.25], ["Zn", "4c", 0, 0.5367, 0.25], ["Sc", "4a", 0, 0, 0], ["S", "4c", 0, 0.9384, 0.25], ["S", "8f", 0, 0.3807, 0.5552]], "relaxed_in": "r²SCAN", "before_relaxation": {"source": "a calculated one from the Alexandria database", "space_group": "Cmcm", "cell": {"a": 3.831, "b": 14.363, "c": 10.117}, "sites": [["K", "4c", 0, 0.2546, 0.25], ["Zn", "4c", 0, 0.5351, 0.25], ["Sc", "4a", 0, 0, 0], ["S", "4c", 0, 0.9372, 0.25], ["S", "8f", 0, 0.3821, 0.5549]]}}, "notes_on_the_results": {"notes": ["Through its 4 S, Zn shares edges with 4 Sc, and corners with 2 Zn (Zn–S–Zn 108°). Through its 6 S, Sc shares edges with 4 Zn and 2 Sc, and corners with 2 Sc (Sc–S–Sc 142°). That count leaves out K.", "The formation energy is relative to bcc K, hcp Zn, hcp Sc (ferromagnetic in r²SCAN, unlike the real metal; the moments lower that metal by about 40 meV per Sc atom) and orthorhombic S₈.", "No moments survive from a start with parallel spins.", "The band gap is indirect, from Γ to the zone-boundary point k = (0, 1, 0). The least direct gap lies at Γ. Here k is in the reciprocal axes of the conventional cell."]}, "run_times": {"relaxation_and_ground_state": ["The learned potential PET-MAD, first guess at the structure, which DFT may not use (12 atoms): 17 s on 4 vCPUs (AMD EPYC).", "r²SCAN single point, 2 runs (12 atoms): 16 s (144 k-points) and 19 s (48 k-points, spin-polarised) on 4 vCPUs (Intel Xeon).", "r²SCAN relaxation (12 atoms, 48 k-points, 4 steps): 21 s on 4 vCPUs (Intel Xeon).", "r²SCAN single point with band energies (12 atoms, 48 k-points, bands at 66 k-points): 19 s on 16 vCPUs (Intel Xeon).", "r²SCAN single point with band energies (12 atoms, 48 k-points, bands at 17 k-points): 12 s on 4 vCPUs (Intel Xeon).", "Together these used 11 vCPU-minutes."]}}